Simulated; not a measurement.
{"formula": "Ba4CaCu2Cr4F28", "space_group": "C2", "property": "magnetic ground state among collinear orders", "method": {"name": "r²SCAN+U (U = 1 eV on Cr)", "program": "dft", "known_error": "On oxides and halides with a U in our tests, it told rightly whether a magnet has a net moment or is an antiferromagnet in 158 of 184, missed measured ordered moments by 0.3 μB on average, and gave an order to 10 of 11 that really have none. Its competing phases and elements may have used any of our builds. Put on one zero, their energies agreed within 0.13 meV per atom in nine of ten, but about one magnetic run in fifty ended in another state."}, "notes": ["The moments are spins alone, and a site's is that within a sphere whose radius is about 0.4 of its atom's shortest bond.", "A label such as Cr1 counts that element's sites, in the structure's order."], "caution": "Some of these results are doubtful; see the notes after them.", "structure": {"cell": {"a": 13.845, "b": 5.259, "c": 14.762, "beta": 91.08}, "sites": [["Ba", "4c", 0.1803, 0, 0.3753], ["Ba", "4c", 0.1909, 0.1079, 0.8692], ["Ca", "2a", 0, 0.621, 0], ["Cu", "4c", 0.0039, 0.5471, 0.2522], ["Cr", "4c", 0.1217, 0.0355, 0.6301], ["Cr", "4c", 0.1195, 0.0626, 0.1241], ["F", "4c", -0.0022, 0.0966, 0.4094], ["F", "4c", 0.0097, 0.9823, 0.9087], ["F", "4c", 0.053, 0.4886, 0.8631], ["F", "4c", 0.0648, 0.6007, 0.361], ["F", "4c", 0.0755, 0.8534, 0.733], ["F", "4c", 0.0839, 0.2441, 0.2314], ["F", "4c", 0.1243, 0.3457, 0.0437], ["F", "4c", 0.1452, 0.7566, 0.5648], ["F", "4c", 0.1203, 0.3267, 0.7031], ["F", "4c", 0.1271, 0.7663, 0.1985], ["F", "4c", 0.1595, 0.849, 0.0261], ["F", "4c", 0.1785, 0.2252, 0.5383], ["F", "4c", 0.2494, 0.6173, 0.8428], ["F", "4c", 0.244, 0.9939, 0.6839]], "relaxed_in": "r²SCAN+U (U = 1 eV on Cr)", "starting_structure": "a calculated one from the Materials Project"}, "values": {"magnetic_order": "ferrimagnetic", "kind_of_order_is_decided_in_this_method": false, "net_moment_μB_per_formula_unit": 8.0, "magnetisation_T": 0.17, "site_moments_μB": {"Cu": -0.88, "Cr1": 1.8, "Cr2": 2.37, "F3": -0.06, "F4": -0.1, "F5": -0.03, "F6": -0.04, "F9": -0.04}, "list_of_orders": [{"order": "the ground state's order (spins opposed in all of the Cr2–Cu pairs at 3.57 Å, all of the Cr1–Cu pairs at 3.57 Å, none of the Cr2–Cr2 pairs at 4.89 Å, none of the Cr1–Cr1 pairs at 5.06 Å and all of the Cr1–Cu pairs at 5.44 Å)", "energy_meV_per_magnetic_atom": -48}, {"order": "spins opposed in all of the Cr2–Cu pairs at 3.57 Å, all of the Cr1–Cu pairs at 3.57 Å, all of the Cr2–Cr2 pairs at 4.89 Å, none of the Cr1–Cr1 pairs at 5.06 Å and all of the Cr1–Cu pairs at 5.44 Å", "energy_meV_per_magnetic_atom": -48}, {"order": "spins opposed in all of the Cr2–Cu pairs at 3.57 Å, all of the Cr1–Cu pairs at 3.57 Å, all of the Cr2–Cr2 pairs at 4.89 Å, all of the Cr1–Cr1 pairs at 5.06 Å and all of the Cr1–Cu pairs at 5.44 Å", "energy_meV_per_magnetic_atom": -47}, {"order": "parallel spins", "energy_meV_per_magnetic_atom": 0}]}, "ground_state": {"method": "r²SCAN+U", "program": "dft", "energy_above_hull_meV_per_atom": 20}, "notes_on_the_results": {"notes": ["By their coarse meshes of k-points, the list's energies can be several meV off.", "The crystal's relaxation moved far from the starting structure.", "The magnetic order is undecided, since the lowest states are too close to rank with confidence. One of them has opposed spins and no net moment, and the values are for another. Spins are opposed in all of the Cr2–Cu pairs at 3.57 Å and in all of the Cr1–Cu pairs at 3.57 Å.", "This is the lowest state found from 57 collinear starts. The list's distances and energies, per Cu or Cr atom, are from rougher runs with fewer k-points, on one structure close to the final one. With the two compared states relaxed and with the full k-points, this state lies 27 meV per Cu or Cr atom below parallel spins. The list leaves out further states, from −47 up. In the list, the state at 0 is a metal.", "The electrons with a U may settle in several states, and this is the lowest that a search found in this cell.", "The crystal has moments on Cu, which has no U, and in our tests on such compounds the gap in r²SCAN+U was typically a third of HSE06's."]}}